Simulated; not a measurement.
{"formula": "ScIr6Al5", "space_group": "Immm", "property": "relaxed structure and formation energy", "method": {"name": "r²SCAN", "program": "our DFT code", "known_error": "On alloys and other crystals with few anions or none in our tests, it missed measured formation enthalpies by 0.05 eV per atom and volumes by 1.5% on average. Its competing phases and elements may have used any of our builds. Put on one zero, their energies agreed within 0.13 meV per atom in nine of ten, but about one magnetic run in fifty ended in another state."}, "notes": ["A learned potential took the relaxation's first steps, and DFT finished it. No distortion of lower symmetry was looked for, except any that an order of spins or orbitals brings, so the crystal may be unstable against one.", "The values with spin–orbit coupling rest on a further run, with no atom moved. All the others leave it out. In our tests on six compounds, our DFT code and VASP differed by 0.01 eV per atom on average in the coupling's effect on the formation energy.", "The hull is built from a list of measured and predicted phases of these elements, in the same method. Most of those were relaxed by a learned potential and then loosely by DFT, which in a few left the potential's cell as it was.", "In our tests the cohesive energies of 22 transition metals missed by 0.4 eV per atom on average, and a compound carries its elements' errors in proportion.", "The states at the Fermi level are averaged over about 0.1 eV.", "A label such as Ir1 counts that element's sites, in the structure's order.", "The formation energy is relative to hcp Sc (ferromagnetic in r²SCAN, unlike the real metal; the moments lower that metal by about 40 meV per Sc atom), fcc Ir and fcc Al.", "Our list of phases has no other structure of this formula, so none was compared."], "values": {"formation_energy_eV_per_atom": -1.054, "energy_above_hull_meV_per_atom": 3, "cohesive_energy_eV_per_atom": 6.45, "band_gap_eV": 0.0, "states_at_fermi_level_per_eV_per_atom": 0.16, "unenhanced_sommerfeld_coefficient_mJ_per_K2_per_mol_of_atoms": 0.38, "density_g_per_cm3": 13.28, "volume_Å3_per_atom": 13.9, "magnetic_order": "none", "formation_energy_with_spin_orbit_eV_per_atom": -1.028, "band_gap_with_spin_orbit_eV": 0.0, "states_at_fermi_level_with_spin_orbit_per_eV_per_atom": 0.16, "dimensions_of_bonding": 3, "is_polar": false, "nearest_neighbours_Å": {"Ir–Al": 2.59, "Sc–Ir": 2.66}, "neighbours": {"Sc": "8 Ir (4 at 2.66 and 4 at 2.68 Å) and 6 Al (4 at 3.01 and 2 at 3.03 Å)", "Ir1": "6 Al (2 at 2.59, 2 at 2.60 and 2 at 2.64 Å), 2 Sc at 2.66 Å and 5 Ir (1 at 2.91 and 4 at 3.06 Å)", "Ir2": "7 Al (2 at 2.59, 2 at 2.61 and 3 at 2.64 Å), 1 Sc at 2.68 Å and 6 Ir (3 at 2.97, 2 at 3.06 and 1 at 3.10 Å)", "Al1": "8 Ir (4 at 2.59 and 4 at 2.64 Å), 2 Sc at 3.03 Å and 4 Al at 3.04 Å", "Al2": "8 Ir (2 at 2.59, 2 at 2.60 and 4 at 2.61 Å) and 6 Al (2 at 3.03 and 4 at 3.04 Å)", "Al3": "8 Ir (2 at 2.59 and 6 at 2.64 Å), 2 Sc at 3.01 Å and 4 Al (2 at 3.03 and 2 at 3.04 Å)"}, "lowest_mixture_of_other_formulas": [{"formula": "ScIr4Al3", "space_group": "P4/mmm", "share_of_atoms": 0.667, "formation_energy_eV_per_atom": -1.067, "structure_is_from": "Alexandria"}, {"formula": "IrAl", "space_group": "Pm-3m", "share_of_atoms": 0.333, "formation_energy_eV_per_atom": -1.037, "structure_is_from": "the Materials Project"}], "energy_above_that_mixture_meV_per_atom": 3}, "structure": {"cell": {"a": 4.282, "b": 6.07, "c": 12.833}, "sites": [["Sc", "2a", 0, 0, 0], ["Ir", "4h", 0, 0.2396, 0.5], ["Ir", "8l", 0, 0.2551, 0.1701], ["Al", "2d", 0.5, 0, 0.5], ["Al", "4i", 0, 0, 0.3323], ["Al", "4j", 0.5, 0, 0.165]], "relaxed_in": "r²SCAN", "before_relaxation": {"source": "a calculated one from the Alexandria database", "space_group": "Immm", "cell": {"a": 4.321, "b": 6.112, "c": 12.92}, "sites": [["Sc", "2a", 0, 0, 0], ["Ir", "4h", 0, 0.2392, 0.5], ["Ir", "8l", 0, 0.2553, 0.1704], ["Al", "2d", 0.5, 0, 0.5], ["Al", "4i", 0, 0, 0.3323], ["Al", "4j", 0.5, 0, 0.164]]}}, "notes_on_the_results": {"notes": ["The relaxed crystal is itself among the listed phases, one from Alexandria.", "No lower state came from starting with parallel spins."]}, "run_times": {"relaxation_and_ground_state": ["The learned potential PET-MAD, first guess at the structure, which DFT may not use (12 atoms): 14 s on 4 vCPUs (Intel Xeon).", "Our DFT code, r²SCAN single point, 5 runs (12 atoms): from 11 s (192 k-points, light settings) to 26 s (540 k-points) on 4 vCPUs (AMD EPYC), summing to 88 s.", "Our DFT code, r²SCAN relaxation, 2 runs (12 atoms): 11 s (240 k-points, 5 steps) and 14 s (540 k-points, 4 steps) on 16 vCPUs (AMD EPYC).", "Our DFT code, r²SCAN single point with band energies (12 atoms, 243 k-points, bands at 220 k-points): 10 s on 16 vCPUs (AMD EPYC).", "Our DFT code, r²SCAN single point with density of states (12 atoms, 135 k-points, 1,080-point k-mesh for the density of states): 12 s on 16 vCPUs (AMD EPYC).", "Our DFT code, r²SCAN+SOC single point with density of states (12 atoms, 135 k-points, 1,080-point k-mesh for the density of states): 29 s on 16 vCPUs (AMD EPYC).", "Together these used 27 vCPU-minutes."]}}